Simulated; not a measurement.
{"formula": "Sr3CaSe4", "space_group": "Cmmm", "property": "Raman spectrum", "method": {"name": "harmonic modes at Γ, from force constants by displacements in r²SCAN+rVV10, and Born charges and Raman tensors by perturbation theory in r²SCAN, with Placzek's formula for a powder's areas at 532 nm and 300 K, off resonance", "program": "The DFT code, with our own scripts for the modes, their symmetries and their areas", "known_error": "In our tests on 40 insulators, half of 110 measured Raman lines were met within 1.4%, and nine in ten within 7%; the line of largest area was the one that is measured strongest in 8 of 10 crystals (whose spectra we took from memory), and no efficiency was set against a measured one."}, "notes": ["Strongest means of largest area. Widths aren't calculated, and a narrow line may stand taller.", "Only a few kinds of bond are examined in naming a mode's motion, so it may also stretch others.", "The remaining notes are on the crystal's structure and ground state.", "The gap in r²SCAN+rVV10 is typically 20 to 30% too narrow, by our tests."], "caution": "Some of these results are doubtful; see the notes after them.", "values": {"lines_allowed_by_symmetry": 6, "strongest_line_cm-1": 148, "strongest_line_percent_of_area": 70, "strongest_line_efficiency_1e-9_per_cm_per_sr": 3.7, "total_efficiency_1e-9_per_cm_per_sr": 5.3, "lines": [{"frequency_cm-1": 108, "symmetry": "Ag", "area_percent_of_strongest": 10, "kinetic_energy_and_motion": "Se 100%"}, {"frequency_cm-1": 109, "symmetry": "B2g", "area_percent_of_strongest": 7, "kinetic_energy_and_motion": "Se 100%"}, {"frequency_cm-1": 129, "symmetry": "B3g", "area_percent_of_strongest": 3, "kinetic_energy_and_motion": "Se 100%; stretches Sr–Se"}, {"frequency_cm-1": 130, "symmetry": "B1g", "area_percent_of_strongest": "<1", "kinetic_energy_and_motion": "Se 100%; stretches Sr–Se"}, {"frequency_cm-1": 148, "symmetry": "Ag", "area_percent_of_strongest": 100, "kinetic_energy_and_motion": "Se 100%"}, {"frequency_cm-1": 159, "symmetry": "B1g", "area_percent_of_strongest": 24, "kinetic_energy_and_motion": "Se 100%; stretches Sr–Se"}], "optical_modes_by_where_symmetry_allows_them": {"Raman": "2Ag + 2B1g + B2g + B3g", "infrared": "4B1u + 5B2u + 5B3u", "neither Raman nor infrared": "Au"}, "mean_electronic_permittivity": 4.82}, "structure": {"cell": {"a": 8.717, "b": 12.323, "c": 4.357}, "sites": [["Sr", "2a", 0, 0, 0], ["Sr", "4f", 0.25, 0.25, 0.5], ["Ca", "2b", 0.5, 0, 0], ["Se", "4h", 0.2585, 0, 0.5], ["Se", "4i", 0, 0.2544, 0]], "relaxed_in": "r²SCAN+rVV10", "starting_structure": "a calculated one from the Alexandria database"}, "ground_state": {"method": "r²SCAN+rVV10", "program": "dft", "energy_above_hull_meV_per_atom": 12, "magnetic_order": "none"}, "notes_on_the_results": {"notes": ["In the vibration at 148 cm⁻¹, with the largest move of an atom taken as 0.1 Å, the first-order changes of length include +0.07 Å for Ca–Se (3.03 Å long) and −0.07 to 0.00 Å for Sr–Se (3.08 to 3.13 Å long, and changing most at 3.13).", "For the three strongest lines, the sites with at least 15% of the kinetic energy are: Se1 (69%) and Se2 (31%) in the Ag line at 148 cm⁻¹; Se2 (64%) and Se1 (36%) in the B1g line at 159 cm⁻¹; Se2 (69%) and Se1 (31%) in the Ag line at 108 cm⁻¹. An element's sites are numbered in the structure's order.", "With a least direct gap of only 2.55 eV in r²SCAN+rVV10, the Raman strengths are rough, and in our test a gap of 1.2 eV gave ZnO the wrong strongest line. They grow fast as a gap narrows, so any error in the gap shows in them, and a laser of 2.33 eV that is near the real gap, or above it, gives other strengths, by resonance.", "A separate calculation of its harmonic spectrum, by frozen waves, found no imaginary mode at its own wavevectors."]}, "run_times": {"this_property": ["r²SCAN+rVV10 finite-difference Γ-point phonons with their ground state (8 atoms, 54 k-points): 30 s on 16 vCPUs (AMD EPYC).", "r²SCAN DFPT permittivity and Born charges with their ground state (8 atoms, 54 k-points, further k-points of its own for the field's response): 12 s on 16 vCPUs (AMD EPYC).", "r²SCAN DFPT Raman tensors and χ⁽²⁾ with their ground state (8 atoms, 54 k-points, 200-point k-mesh for the density and further k-points of its own for the field's response): 2.3 min on 16 vCPUs (Intel Xeon).", "Together these used 49 vCPU-minutes."]}}